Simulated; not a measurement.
{"material": "amorphous Ta₀.₆Al₀.₄O₂.₁ on 4H-SiC", "family": "amorphous insulators on GaN and silicon carbide", "design": {"channel": "4H-SiC", "host": "Ta", "guest": "Al", "share": 0.4, "nitrogen": 0}, "what": "one periodic stack of amorphous Ta₀.₆Al₀.₄O₂.₁ and 4H-SiC(0001), with two interfaces", "formula": "Al12Ta18C120H24O75Si120", "method": "Quenched from the melt with the learned potential PET-MAD, and partly relaxed in r²SCAN with the channel's inner planes held. The barriers use this stack's line-up, HSE06 edges for the channel, and dielectric-dependent PBE0 edges for the vibrating glass. The channel is two mirrored halves, whose backs are capped with hydrogen and face each other across a gap.", "check_against_measurements": {"summary": "Barriers for holes were compared with 18 photoemission values from three groups, mostly of simple oxides on GaN. A change of insulator within one group's values was 0.63 eV off, against 1.03 eV for predicting no change, but among the metal oxides alone it was hardly better than predicting no change. Barriers for electrons failed the same check (1.6 eV off, no better than no change), and oxynitrides, the interface's own dipole and the other properties are unchecked.", "properties": {"barrier for holes": {"bar": "missed, with an error in a change of 0.63 eV, where 0.5 was allowed and predicting no change gives 1.03", "least_change_taken_as_resolved": "0.65 eV"}}, "failed": {"barrier for electrons": "an error in a change of 1.63 eV, against a bar of 0.50 and 1.60 for predicting no change"}}, "caveats": ["The hybrid's gaps of these glasses can miss those of real films by about 2 eV either way. Silica's is 9.9 eV against a measured 8.9 (Afanas'ev and Stesmans, 2000), and MgO's barriers on GaN are 2.3 eV for holes and 0.1 for electrons, against a measured 1.2 and 2.8 (Supardan and colleagues, 2019)."], "caution": "Some of these results are doubtful; see the notes after them.", "quench_ps": 13.8, "barriers_ev": {"electrons": 0.452, "holes": 2.775}, "r2scan_gap_at_one_k_point_ev": 2.77, "largest_force_left_ev_angstrom": 0.051, "structure_from_learned_potential": {"lattice_angstrom": [[9.228, 5.328, 0.0], [-9.228, 5.328, 0.0], [0.0, 0.0, 45.066]], "sites_fractional": [["Si", 0.0035, 0.507, 0.6086], ["Si", 0.1662, 0.8349, 0.6078], ["Si", 0.0017, 0.0039, 0.6065], ["Si", 0.1731, 0.3398, 0.6096], ["Si", 0.3359, 0.6702, 0.6079], ["Si", 0.336, 0.1702, 0.6069], ["Si", 0.5009, 0.5038, 0.608], ["Si", 0.6691, 0.8392, 0.6083], ["Si", 0.5056, 0.0043, 0.6087], ["Si", 0.6684, 0.3417, 0.6087], ["Si", 0.8347, 0.6697, 0.6076], ["Si", 0.8354, 0.171, 0.6085], ["C", 0.1691, 0.6707, 0.5938], ["C", 0.336, 0.002, 0.5952], ["C", 0.169, 0.1708, 0.5944], ["C", 0.3359, 0.5034, 0.5935], ["C", 0.5027, 0.8377, 0.5941], ["C", 0.5009, 0.3372, 0.5939], ["C", 0.6682, 0.6708, 0.5947], ["C", 0.8354, 0.0044, 0.5938], ["C", 0.6692, 0.1731, 0.5949], ["C", 0.836, 0.5041, 0.5939], ["C", 0.0006, 0.8364, 0.5938], ["C", 0.0035, 0.3379, 0.5959], ["Si", 0.1669, 0.6671, 0.5523], ["Si", 0.334, 1.0, 0.5525], ["Si", 0.1672, 0.1679, 0.5523], ["Si", 0.3336, 0.5003, 0.5522], ["Si", 0.5004, 0.834, 0.5524], ["Si", 0.5001, 0.3341, 0.5522], ["Si", 0.6666, 0.6674, 0.5525], ["Si", 0.8333, 0.0006, 0.5521], ["Si", 0.6671, 0.168, 0.5527], ["Si", 0.8338, 0.5004, 0.5523], ["Si", 0.9998, 0.8334, 0.552], ["Si", 0.0007, 0.3343, 0.553], ["C", 0.1667, 0.5, 0.5384], ["C", 0.3333, 0.8333, 0.5384], ["C", 0.1667, 1.0, 0.5384], ["C", 0.3333, 0.3333, 0.5384], ["C", 0.5, 0.6667, 0.5384], ["C", 0.5, 0.1667, 0.5384], ["C", 0.6667, 0.5, 0.5384], ["C", 0.8333, 0.8333, 0.5384], ["C", 0.6667, 1.0, 0.5384], ["C", 0.8333, 0.3333, 0.5384], ["C", 0.0, 0.6667, 0.5384], ["C", 0.0, 0.1667, 0.5384], ["Si", 0.1667, 0.5, 0.4963], ["Si", 0.3333, 0.8333, 0.4963], ["Si", 0.1667, 1.0, 0.4963], ["Si", 0.3333, 0.3333, 0.4963], ["Si", 0.5, 0.6667, 0.4963], ["Si", 0.5, 0.1667, 0.4963], ["Si", 0.6667, 0.5, 0.4963], ["Si", 0.8333, 0.8333, 0.4963], ["Si", 0.6667, 1.0, 0.4963], ["Si", 0.8333, 0.3333, 0.4963], ["Si", 0.0, 0.6667, 0.4963], ["Si", 0.0, 0.1667, 0.4963], ["C", 0.1667, 0.6667, 0.4824], ["C", 0.3333, 0.0, 0.4824], ["C", 0.1667, 0.1667, 0.4824], ["C", 0.3333, 0.5, 0.4824], ["C", 0.5, 0.8333, 0.4824], ["C", 0.5, 0.3333, 0.4824], ["C", 0.6667, 0.6667, 0.4824], ["C", 0.8333, 0.0, 0.4824], ["C", 0.6667, 0.1667, 0.4824], ["C", 0.8333, 0.5, 0.4824], ["C", 0.0, 0.8333, 0.4824], ["C", 0.0, 0.3333, 0.4824], ["Si", 0.1667, 0.6667, 0.4405], ["Si", 0.3333, 0.0, 0.4405], ["Si", 0.1667, 0.1667, 0.4405], ["Si", 0.3333, 0.5, 0.4405], ["Si", 0.5, 0.8333, 0.4405], ["Si", 0.5, 0.3333, 0.4405], ["Si", 0.6667, 0.6667, 0.4405], ["Si", 0.8333, 0.0, 0.4405], ["Si", 0.6667, 0.1667, 0.4405], ["Si", 0.8333, 0.5, 0.4405], ["Si", 0.0, 0.8333, 0.4405], ["Si", 0.0, 0.3333, 0.4405], ["C", 1.0, 0.5, 0.4266], ["C", 0.1667, 0.8333, 0.4266], ["C", 0.0, 0.0, 0.4266], ["C", 0.1667, 0.3333, 0.4266], ["C", 0.3333, 0.6667, 0.4266], ["C", 0.3333, 0.1667, 0.4266], ["C", 0.5, 0.5, 0.4266], ["C", 0.6667, 0.8333, 0.4266], ["C", 0.5, 1.0, 0.4266], ["C", 0.6667, 0.3333, 0.4266], ["C", 0.8333, 0.6667, 0.4266], ["C", 0.8333, 0.1667, 0.4266], ["Si", 1.0, 0.5, 0.3846], ["Si", 0.1667, 0.8333, 0.3846], ["Si", 0.0, 0.0, 0.3846], ["Si", 0.1667, 0.3333, 0.3846], ["Si", 0.3333, 0.6667, 0.3846], ["Si", 0.3333, 0.1667, 0.3846], ["Si", 0.5, 0.5, 0.3846], ["Si", 0.6667, 0.8333, 0.3846], ["Si", 0.5, 1.0, 0.3846], ["Si", 0.6667, 0.3333, 0.3846], ["Si", 0.8333, 0.6667, 0.3846], ["Si", 0.8333, 0.1667, 0.3846], ["C", 0.1667, 0.6667, 0.3706], ["C", 0.3333, 0.0, 0.3706], ["C", 0.1667, 0.1667, 0.3706], ["C", 0.3333, 0.5, 0.3706], ["C", 0.5, 0.8333, 0.3706], ["C", 0.5, 0.3333, 0.3706], ["C", 0.6667, 0.6667, 0.3706], ["C", 0.8333, 0.0, 0.3706], ["C", 0.6667, 0.1667, 0.3706], ["C", 0.8333, 0.5, 0.3706], ["C", 0.0, 0.8333, 0.3706], ["C", 0.0, 0.3333, 0.3706], ["H", 0.1667, 0.6667, 0.3469], ["H", 0.3333, 0.0, 0.3469], ["H", 0.1667, 0.1667, 0.3469], ["H", 0.3333, 0.5, 0.3469], ["H", 0.5, 0.8333, 0.3469], ["H", 0.5, 0.3333, 0.3469], ["H", 0.6667, 0.6667, 0.3469], ["H", 0.8333, 0.0, 0.3469], ["H", 0.6667, 0.1667, 0.3469], ["H", 0.8333, 0.5, 0.3469], ["H", 0.0, 0.8333, 0.3469], ["H", 0.0, 0.3333, 0.3469], ["Si", 0.9963, 0.4927, 0.9982], ["Si", 0.1584, 0.8267, 0.0035], ["Si", 0.0017, 0.0025, 0.0005], ["Si", 0.1683, 0.339, 0.0029], ["Si", 0.3291, 0.6721, 0.9991], ["Si", 0.327, 0.1701, 0.9974], ["Si", 0.5064, 0.509, 0.9969], ["Si", 0.6688, 0.8363, 0.0005], ["Si", 0.4943, 0.0012, 0.9988], ["Si", 0.6699, 0.3304, 0.9965], ["Si", 0.8343, 0.6712, 0.9995], ["Si", 0.8293, 0.1621, 0.0029], ["C", 0.1614, 0.6609, 0.0149], ["C", 0.3283, 0.0012, 0.0132], ["C", 0.1653, 0.1691, 0.0147], ["C", 0.3383, 0.5075, 0.0128], ["C", 0.4996, 0.8365, 0.0129], ["C", 0.5011, 0.3356, 0.0102], ["C", 0.6679, 0.6689, 0.014], ["C", 0.8348, 0.9985, 0.015], ["C", 0.6615, 0.1648, 0.0142], ["C", 0.8325, 0.5009, 0.012], ["C", 0.997, 0.8353, 0.0152], ["C", 0.9979, 0.3318, 0.0152], ["Si", 0.1654, 0.6647, 0.0561], ["Si", 0.3331, 0.0012, 0.0554], ["Si", 0.1664, 0.1666, 0.0561], ["Si", 0.3353, 0.5022, 0.0553], ["Si", 0.4999, 0.8341, 0.0553], ["Si", 0.5007, 0.334, 0.0541], ["Si", 0.6666, 0.6664, 0.0556], ["Si", 0.8338, 0.9994, 0.0564], ["Si", 0.6649, 0.1664, 0.0557], ["Si", 0.833, 0.5, 0.0547], ["Si", 0.9989, 0.8336, 0.0565], ["Si", 0.9997, 0.3336, 0.0564], ["C", 0.1667, 0.5, 0.0697], ["C", 0.3333, 0.8333, 0.0697], ["C", 0.1667, 1.0, 0.0697], ["C", 0.3333, 0.3333, 0.0697], ["C", 0.5, 0.6667, 0.0697], ["C", 0.5, 0.1667, 0.0697], ["C", 0.6667, 0.5, 0.0697], ["C", 0.8333, 0.8333, 0.0697], ["C", 0.6667, 1.0, 0.0697], ["C", 0.8333, 0.3333, 0.0697], ["C", 0.0, 0.6667, 0.0697], ["C", 0.0, 0.1667, 0.0697], ["Si", 0.1667, 0.5, 0.1117], ["Si", 0.3333, 0.8333, 0.1117], ["Si", 0.1667, 1.0, 0.1117], ["Si", 0.3333, 0.3333, 0.1117], ["Si", 0.5, 0.6667, 0.1117], ["Si", 0.5, 0.1667, 0.1117], ["Si", 0.6667, 0.5, 0.1117], ["Si", 0.8333, 0.8333, 0.1117], ["Si", 0.6667, 1.0, 0.1117], ["Si", 0.8333, 0.3333, 0.1117], ["Si", 0.0, 0.6667, 0.1117], ["Si", 0.0, 0.1667, 0.1117], ["C", 0.1667, 0.6667, 0.1257], ["C", 0.3333, 0.0, 0.1257], ["C", 0.1667, 0.1667, 0.1257], ["C", 0.3333, 0.5, 0.1257], ["C", 0.5, 0.8333, 0.1257], ["C", 0.5, 0.3333, 0.1257], ["C", 0.6667, 0.6667, 0.1257], ["C", 0.8333, 0.0, 0.1257], ["C", 0.6667, 0.1667, 0.1257], ["C", 0.8333, 0.5, 0.1257], ["C", 0.0, 0.8333, 0.1257], ["C", 0.0, 0.3333, 0.1257], ["Si", 0.1667, 0.6667, 0.1676], ["Si", 0.3333, 0.0, 0.1676], ["Si", 0.1667, 0.1667, 0.1676], ["Si", 0.3333, 0.5, 0.1676], ["Si", 0.5, 0.8333, 0.1676], ["Si", 0.5, 0.3333, 0.1676], ["Si", 0.6667, 0.6667, 0.1676], ["Si", 0.8333, 0.0, 0.1676], ["Si", 0.6667, 0.1667, 0.1676], ["Si", 0.8333, 0.5, 0.1676], ["Si", 0.0, 0.8333, 0.1676], ["Si", 0.0, 0.3333, 0.1676], ["C", 1.0, 0.5, 0.1815], ["C", 0.1667, 0.8333, 0.1815], ["C", 0.0, 0.0, 0.1815], ["C", 0.1667, 0.3333, 0.1815], ["C", 0.3333, 0.6667, 0.1815], ["C", 0.3333, 0.1667, 0.1815], ["C", 0.5, 0.5, 0.1815], ["C", 0.6667, 0.8333, 0.1815], ["C", 0.5, 1.0, 0.1815], ["C", 0.6667, 0.3333, 0.1815], ["C", 0.8333, 0.6667, 0.1815], ["C", 0.8333, 0.1667, 0.1815], ["Si", 1.0, 0.5, 0.2235], ["Si", 0.1667, 0.8333, 0.2235], ["Si", 0.0, 0.0, 0.2235], ["Si", 0.1667, 0.3333, 0.2235], ["Si", 0.3333, 0.6667, 0.2235], ["Si", 0.3333, 0.1667, 0.2235], ["Si", 0.5, 0.5, 0.2235], ["Si", 0.6667, 0.8333, 0.2235], ["Si", 0.5, 1.0, 0.2235], ["Si", 0.6667, 0.3333, 0.2235], ["Si", 0.8333, 0.6667, 0.2235], ["Si", 0.8333, 0.1667, 0.2235], ["C", 0.1667, 0.6667, 0.2375], ["C", 0.3333, 0.0, 0.2375], ["C", 0.1667, 0.1667, 0.2375], ["C", 0.3333, 0.5, 0.2375], ["C", 0.5, 0.8333, 0.2375], ["C", 0.5, 0.3333, 0.2375], ["C", 0.6667, 0.6667, 0.2375], ["C", 0.8333, 0.0, 0.2375], ["C", 0.6667, 0.1667, 0.2375], ["C", 0.8333, 0.5, 0.2375], ["C", 0.0, 0.8333, 0.2375], ["C", 0.0, 0.3333, 0.2375], ["H", 0.1667, 0.6667, 0.2612], ["H", 0.3333, 0.0, 0.2612], ["H", 0.1667, 0.1667, 0.2612], ["H", 0.3333, 0.5, 0.2612], ["H", 0.5, 0.8333, 0.2612], ["H", 0.5, 0.3333, 0.2612], ["H", 0.6667, 0.6667, 0.2612], ["H", 0.8333, 0.0, 0.2612], ["H", 0.6667, 0.1667, 0.2612], ["H", 0.8333, 0.5, 0.2612], ["H", 0.0, 0.8333, 0.2612], ["H", 0.0, 0.3333, 0.2612], ["O", 0.7598, 0.9345, 0.8029], ["Ta", 0.0932, 0.6326, 0.8465], ["Ta", 0.7471, 0.2431, 0.7369], ["O", 0.692, 0.3126, 0.9612], ["Ta", 0.304, 0.8467, 0.9397], ["O", 0.6765, 0.8614, 0.6445], ["O", 0.5204, 0.6449, 0.8152], ["O", 0.1831, 0.1453, 0.6984], ["O", 0.1839, 0.7098, 0.6967], ["Ta", 0.8411, 0.2823, 0.9376], ["O", 0.5497, 0.1961, 0.748], ["O", 0.8842, 0.824, 0.9137], ["O", 0.148, 0.8265, 0.6438], ["O", 0.3, 0.7187, 0.8504], ["O", 0.2572, 0.2875, 0.9067], ["Ta", 0.4468, 0.0298, 0.771], ["O", 0.0119, 0.0353, 0.7701], ["Ta", 0.3651, 0.1773, 0.6841], ["O", 0.0116, 0.9679, 0.8272], ["O", 0.3744, 0.0182, 0.6942], ["O", 0.8482, 0.5393, 0.6914], ["Al", 0.6903, 0.0949, 0.8724], ["O", 0.7466, 0.5263, 0.8547], ["Al", 0.8443, 0.9417, 0.8391], ["O", 0.6624, 0.6584, 0.6951], ["O", 0.8229, 0.1544, 0.6447], ["O", 0.6818, 0.8384, 0.9644], ["O", 0.5871, 0.7593, 0.9069], ["O", 0.8326, 0.9978, 0.6955], ["Al", 0.3575, 0.8503, 0.7057], ["O", 0.4637, 0.9915, 0.9622], ["Ta", 0.5729, 0.7866, 0.7881], ["O", 0.0053, 0.0082, 0.6433], ["O", 0.0379, 0.4421, 0.8572], ["O", 0.4831, 0.2967, 0.8896], ["O", 0.9922, 0.2313, 0.9243], ["Al", 0.64, 0.5846, 0.8311], ["O", 0.6979, 0.5705, 0.906], ["O", 0.1968, 0.3536, 0.6455], ["O", 0.8289, 0.4456, 0.7466], ["O", 0.1791, 0.349, 0.9666], ["Ta", 0.6754, 0.7062, 0.935], ["Al", 0.8446, 0.7096, 0.881], ["O", 0.5416, 0.9268, 0.8594], ["Ta", 0.0988, 0.9243, 0.7955], ["O", 0.3506, 0.7833, 0.9062], ["Al", 0.5285, 0.6895, 0.7105], ["Ta", 0.6866, 0.3976, 0.8877], ["O", 0.7286, 0.6122, 0.7963], ["O", 0.3381, 0.6607, 0.6435], ["O", 0.3122, 0.6957, 0.9638], ["O", 0.1813, 0.2788, 0.8498], ["Ta", 0.6805, 0.5198, 0.6733], ["O", 0.8492, 0.426, 0.9084], ["Ta", 0.8462, 0.5387, 0.7841], ["Al", 0.5805, 0.269, 0.827], ["O", 0.8538, 0.0999, 0.857], ["Ta", 0.9985, 0.9975, 0.6839], ["O", 0.7063, 0.1716, 0.6991], ["Al", 0.0146, 0.8453, 0.9427], ["Al", 0.3929, 0.8991, 0.8328], ["O", 0.2771, 0.0422, 0.7744], ["Ta", 0.0312, 0.6763, 0.6726], ["O", 0.8471, 0.7022, 0.9631], ["O", 0.0014, 0.5685, 0.8093], ["O", 0.6623, 0.3663, 0.6441], ["O", 0.493, 0.3792, 0.8346], ["O", 0.0166, 0.0041, 0.9625], ["O", 0.7064, 0.1432, 0.9094], ["O", 0.9289, 0.2445, 0.7439], ["O", 0.6709, 0.244, 0.858], ["O", 0.18, 0.9062, 0.9214], ["Ta", 0.8975, 0.1171, 0.7761], ["O", 0.3392, 0.169, 0.6437], ["O", 0.9825, 0.4548, 0.963], ["O", 0.2025, 0.8562, 0.822], ["O", 0.7135, 0.3568, 0.8003], ["O", 0.4179, 0.5566, 0.872], ["O", 0.3682, 0.5458, 0.6987], ["O", 0.6868, 0.0747, 0.7653], ["O", 0.4999, 0.5089, 0.645], ["Ta", 0.1435, 0.2051, 0.9396], ["O", 0.5363, 0.5463, 0.9607], ["O", 0.1299, 0.8009, 0.9678], ["O", 0.9994, 0.8328, 0.6929], ["O", 0.3769, 0.8823, 0.7439], ["O", 0.2965, 0.1769, 0.9621], ["O", 0.816, 0.1454, 0.9677], ["O", 0.01, 0.5309, 0.6447], ["O", 0.5255, 0.3499, 0.6953], ["O", 0.5598, 0.7275, 0.7496], ["O", 0.8327, 0.6652, 0.6442], ["Al", 0.0155, 0.2738, 0.8453], ["O", 0.9728, 0.2431, 0.8067], ["O", 0.7561, 0.7639, 0.8534], ["Ta", 0.3582, 0.364, 0.8695], ["Ta", 0.6762, 0.0082, 0.67], ["O", 0.5283, 0.0087, 0.6451], ["O", 0.9905, 0.756, 0.775], ["O", 0.4476, 0.8575, 0.797], ["Al", 0.3381, 0.5149, 0.6616], ["Al", 0.4495, 0.744, 0.8801], ["O", 0.5219, 0.8504, 0.6967], ["O", 0.0064, 0.7063, 0.8709], ["O", 0.4741, 0.0848, 0.816]]}, "structure_after_r2scan": {"lattice_angstrom": [[9.228, 5.328, 0.0], [-9.228, 5.328, 0.0], [0.0, 0.0, 45.066]], "sites_fractional": [["Si", 0.0024, 0.504, 0.6083], ["Si", 0.1651, 0.832, 0.6078], ["Si", 0.0011, 0.0013, 0.6065], ["Si", 0.1719, 0.3371, 0.6095], ["Si", 0.335, 0.6673, 0.6079], ["Si", 0.3353, 0.1673, 0.6071], ["Si", 0.4999, 0.501, 0.6079], ["Si", 0.668, 0.8358, 0.6079], ["Si", 0.5042, 0.0012, 0.6086], ["Si", 0.6674, 0.3385, 0.6085], ["Si", 0.8336, 0.6666, 0.6076], ["Si", 0.8341, 0.1679, 0.6085], ["C", 0.1686, 0.6683, 0.5939], ["C", 0.335, 0.9995, 0.5952], ["C", 0.1685, 0.1684, 0.5945], ["C", 0.3351, 0.5011, 0.5935], ["C", 0.5015, 0.835, 0.5941], ["C", 0.4999, 0.3345, 0.5939], ["C", 0.6675, 0.6681, 0.5947], ["C", 0.8348, 0.002, 0.5939], ["C", 0.6682, 0.1704, 0.5949], ["C", 0.8352, 0.5015, 0.5938], ["C", 0.9997, 0.834, 0.5939], ["C", 0.0021, 0.3349, 0.5959], ["Si", 0.1669, 0.6668, 0.5523], ["Si", 0.3338, 0.9994, 0.5525], ["Si", 0.1672, 0.1675, 0.5523], ["Si", 0.3336, 0.4999, 0.5522], ["Si", 0.5001, 0.8335, 0.5524], ["Si", 0.4998, 0.3336, 0.5522], ["Si", 0.6665, 0.6669, 0.5524], ["Si", 0.8333, 0.0002, 0.5521], ["Si", 0.6669, 0.1675, 0.5527], ["Si", 0.8336, 0.5, 0.5523], ["Si", 0.9996, 0.8329, 0.5521], ["Si", 0.0004, 0.3337, 0.553], ["C", 0.1667, 0.5, 0.5384], ["C", 0.3333, 0.8333, 0.5384], ["C", 0.1667, 1.0, 0.5384], ["C", 0.3333, 0.3333, 0.5384], ["C", 0.5, 0.6667, 0.5384], ["C", 0.5, 0.1667, 0.5384], ["C", 0.6667, 0.5, 0.5384], ["C", 0.8333, 0.8333, 0.5384], ["C", 0.6667, 1.0, 0.5384], ["C", 0.8333, 0.3333, 0.5384], ["C", 0.0, 0.6667, 0.5384], ["C", 0.0, 0.1667, 0.5384], ["Si", 0.1667, 0.5, 0.4963], ["Si", 0.3333, 0.8333, 0.4963], ["Si", 0.1667, 1.0, 0.4963], ["Si", 0.3333, 0.3333, 0.4963], ["Si", 0.5, 0.6667, 0.4963], ["Si", 0.5, 0.1667, 0.4963], ["Si", 0.6667, 0.5, 0.4963], ["Si", 0.8333, 0.8333, 0.4963], ["Si", 0.6667, 1.0, 0.4963], ["Si", 0.8333, 0.3333, 0.4963], ["Si", 0.0, 0.6667, 0.4963], ["Si", 0.0, 0.1667, 0.4963], ["C", 0.1667, 0.6667, 0.4824], ["C", 0.3333, 0.0, 0.4824], ["C", 0.1667, 0.1667, 0.4824], ["C", 0.3333, 0.5, 0.4824], ["C", 0.5, 0.8333, 0.4824], ["C", 0.5, 0.3333, 0.4824], ["C", 0.6667, 0.6667, 0.4824], ["C", 0.8333, 0.0, 0.4824], ["C", 0.6667, 0.1667, 0.4824], ["C", 0.8333, 0.5, 0.4824], ["C", 0.0, 0.8333, 0.4824], ["C", 0.0, 0.3333, 0.4824], ["Si", 0.1667, 0.6667, 0.4405], ["Si", 0.3333, 0.0, 0.4405], ["Si", 0.1667, 0.1667, 0.4405], ["Si", 0.3333, 0.5, 0.4405], ["Si", 0.5, 0.8333, 0.4405], ["Si", 0.5, 0.3333, 0.4405], ["Si", 0.6667, 0.6667, 0.4405], ["Si", 0.8333, 0.0, 0.4405], ["Si", 0.6667, 0.1667, 0.4405], ["Si", 0.8333, 0.5, 0.4405], ["Si", 0.0, 0.8333, 0.4405], ["Si", 0.0, 0.3333, 0.4405], ["C", 1.0, 0.5, 0.4266], ["C", 0.1667, 0.8333, 0.4266], ["C", 0.0, 0.0, 0.4266], ["C", 0.1667, 0.3333, 0.4266], ["C", 0.3333, 0.6667, 0.4266], ["C", 0.3333, 0.1667, 0.4266], ["C", 0.5, 0.5, 0.4266], ["C", 0.6667, 0.8333, 0.4266], ["C", 0.5, 1.0, 0.4266], ["C", 0.6667, 0.3333, 0.4266], ["C", 0.8333, 0.6667, 0.4266], ["C", 0.8333, 0.1667, 0.4266], ["Si", 1.0, 0.5, 0.3846], ["Si", 0.1667, 0.8333, 0.3846], ["Si", 0.0, 0.0, 0.3846], ["Si", 0.1667, 0.3333, 0.3846], ["Si", 0.3333, 0.6667, 0.3846], ["Si", 0.3333, 0.1667, 0.3846], ["Si", 0.5, 0.5, 0.3846], ["Si", 0.6667, 0.8333, 0.3846], ["Si", 0.5, 1.0, 0.3846], ["Si", 0.6667, 0.3333, 0.3846], ["Si", 0.8333, 0.6667, 0.3846], ["Si", 0.8333, 0.1667, 0.3846], ["C", 0.1667, 0.6667, 0.3706], ["C", 0.3333, 0.0, 0.3706], ["C", 0.1667, 0.1667, 0.3706], ["C", 0.3333, 0.5, 0.3706], ["C", 0.5, 0.8333, 0.3706], ["C", 0.5, 0.3333, 0.3706], ["C", 0.6667, 0.6667, 0.3706], ["C", 0.8333, 0.0, 0.3706], ["C", 0.6667, 0.1667, 0.3706], ["C", 0.8333, 0.5, 0.3706], ["C", 0.0, 0.8333, 0.3706], ["C", 0.0, 0.3333, 0.3706], ["H", 0.1667, 0.6667, 0.3469], ["H", 0.3333, 0.0, 0.3469], ["H", 0.1667, 0.1667, 0.3469], ["H", 0.3333, 0.5, 0.3469], ["H", 0.5, 0.8333, 0.3469], ["H", 0.5, 0.3333, 0.3469], ["H", 0.6667, 0.6667, 0.3469], ["H", 0.8333, 0.0, 0.3469], ["H", 0.6667, 0.1667, 0.3469], ["H", 0.8333, 0.5, 0.3469], ["H", 0.0, 0.8333, 0.3469], ["H", 0.0, 0.3333, 0.3469], ["Si", 0.9986, 0.4932, 0.0001], ["Si", 0.1586, 0.8245, 0.0033], ["Si", 0.0002, 0.9983, 0.0002], ["Si", 0.1676, 0.3362, 0.003], ["Si", 0.3291, 0.6689, 0.9997], ["Si", 0.3271, 0.1672, 0.998], ["Si", 0.5048, 0.5034, 0.9979], ["Si", 0.6678, 0.831, 0.9996], ["Si", 0.494, 0.9979, 0.9987], ["Si", 0.6711, 0.329, 0.9966], ["Si", 0.8338, 0.6674, 0.0002], ["Si", 0.8284, 0.1594, 0.0023], ["C", 0.1626, 0.6603, 0.0154], ["C", 0.3282, 0.9987, 0.013], ["C", 0.1641, 0.1662, 0.0145], ["C", 0.3372, 0.5041, 0.013], ["C", 0.5002, 0.8339, 0.0126], ["C", 0.5013, 0.332, 0.0105], ["C", 0.6669, 0.6653, 0.0142], ["C", 0.8334, 0.9956, 0.0141], ["C", 0.6614, 0.1624, 0.0138], ["C", 0.8329, 0.4986, 0.0125], ["C", 0.9973, 0.833, 0.0151], ["C", 0.9974, 0.329, 0.0153], ["Si", 0.1656, 0.6647, 0.0565], ["Si", 0.3329, 0.0006, 0.0554], ["Si", 0.1658, 0.1659, 0.0561], ["Si", 0.335, 0.5017, 0.0555], ["Si", 0.5003, 0.8337, 0.0552], ["Si", 0.5008, 0.3331, 0.0543], ["Si", 0.6665, 0.6661, 0.0557], ["Si", 0.8335, 0.9988, 0.056], ["Si", 0.6648, 0.1657, 0.0556], ["Si", 0.8329, 0.4995, 0.0551], ["Si", 0.999, 0.8335, 0.0565], ["Si", 0.9994, 0.3327, 0.0565], ["C", 0.1667, 0.5, 0.0697], ["C", 0.3333, 0.8333, 0.0697], ["C", 0.1667, 1.0, 0.0697], ["C", 0.3333, 0.3333, 0.0697], ["C", 0.5, 0.6667, 0.0697], ["C", 0.5, 0.1667, 0.0697], ["C", 0.6667, 0.5, 0.0697], ["C", 0.8333, 0.8333, 0.0697], ["C", 0.6667, 1.0, 0.0697], ["C", 0.8333, 0.3333, 0.0697], ["C", 0.0, 0.6667, 0.0697], ["C", 0.0, 0.1667, 0.0697], ["Si", 0.1667, 0.5, 0.1117], ["Si", 0.3333, 0.8333, 0.1117], ["Si", 0.1667, 1.0, 0.1117], ["Si", 0.3333, 0.3333, 0.1117], ["Si", 0.5, 0.6667, 0.1117], ["Si", 0.5, 0.1667, 0.1117], ["Si", 0.6667, 0.5, 0.1117], ["Si", 0.8333, 0.8333, 0.1117], ["Si", 0.6667, 1.0, 0.1117], ["Si", 0.8333, 0.3333, 0.1117], ["Si", 0.0, 0.6667, 0.1117], ["Si", 0.0, 0.1667, 0.1117], ["C", 0.1667, 0.6667, 0.1257], ["C", 0.3333, 0.0, 0.1257], ["C", 0.1667, 0.1667, 0.1257], ["C", 0.3333, 0.5, 0.1257], ["C", 0.5, 0.8333, 0.1257], ["C", 0.5, 0.3333, 0.1257], ["C", 0.6667, 0.6667, 0.1257], ["C", 0.8333, 0.0, 0.1257], ["C", 0.6667, 0.1667, 0.1257], ["C", 0.8333, 0.5, 0.1257], ["C", 0.0, 0.8333, 0.1257], ["C", 0.0, 0.3333, 0.1257], ["Si", 0.1667, 0.6667, 0.1676], ["Si", 0.3333, 0.0, 0.1676], ["Si", 0.1667, 0.1667, 0.1676], ["Si", 0.3333, 0.5, 0.1676], ["Si", 0.5, 0.8333, 0.1676], ["Si", 0.5, 0.3333, 0.1676], ["Si", 0.6667, 0.6667, 0.1676], ["Si", 0.8333, 0.0, 0.1676], ["Si", 0.6667, 0.1667, 0.1676], ["Si", 0.8333, 0.5, 0.1676], ["Si", 0.0, 0.8333, 0.1676], ["Si", 0.0, 0.3333, 0.1676], ["C", 1.0, 0.5, 0.1815], ["C", 0.1667, 0.8333, 0.1815], ["C", 0.0, 0.0, 0.1815], ["C", 0.1667, 0.3333, 0.1815], ["C", 0.3333, 0.6667, 0.1815], ["C", 0.3333, 0.1667, 0.1815], ["C", 0.5, 0.5, 0.1815], ["C", 0.6667, 0.8333, 0.1815], ["C", 0.5, 1.0, 0.1815], ["C", 0.6667, 0.3333, 0.1815], ["C", 0.8333, 0.6667, 0.1815], ["C", 0.8333, 0.1667, 0.1815], ["Si", 1.0, 0.5, 0.2235], ["Si", 0.1667, 0.8333, 0.2235], ["Si", 0.0, 0.0, 0.2235], ["Si", 0.1667, 0.3333, 0.2235], ["Si", 0.3333, 0.6667, 0.2235], ["Si", 0.3333, 0.1667, 0.2235], ["Si", 0.5, 0.5, 0.2235], ["Si", 0.6667, 0.8333, 0.2235], ["Si", 0.5, 1.0, 0.2235], ["Si", 0.6667, 0.3333, 0.2235], ["Si", 0.8333, 0.6667, 0.2235], ["Si", 0.8333, 0.1667, 0.2235], ["C", 0.1667, 0.6667, 0.2375], ["C", 0.3333, 0.0, 0.2375], ["C", 0.1667, 0.1667, 0.2375], ["C", 0.3333, 0.5, 0.2375], ["C", 0.5, 0.8333, 0.2375], ["C", 0.5, 0.3333, 0.2375], ["C", 0.6667, 0.6667, 0.2375], ["C", 0.8333, 0.0, 0.2375], ["C", 0.6667, 0.1667, 0.2375], ["C", 0.8333, 0.5, 0.2375], ["C", 0.0, 0.8333, 0.2375], ["C", 0.0, 0.3333, 0.2375], ["H", 0.1667, 0.6667, 0.2612], ["H", 0.3333, 0.0, 0.2612], ["H", 0.1667, 0.1667, 0.2612], ["H", 0.3333, 0.5, 0.2612], ["H", 0.5, 0.8333, 0.2612], ["H", 0.5, 0.3333, 0.2612], ["H", 0.6667, 0.6667, 0.2612], ["H", 0.8333, 0.0, 0.2612], ["H", 0.6667, 0.1667, 0.2612], ["H", 0.8333, 0.5, 0.2612], ["H", 0.0, 0.8333, 0.2612], ["H", 0.0, 0.3333, 0.2612], ["O", 0.7537, 0.9062, 0.806], ["Ta", 0.0893, 0.6014, 0.8475], ["Ta", 0.7418, 0.2147, 0.7393], ["O", 0.7007, 0.3189, 0.9611], ["Ta", 0.304, 0.8388, 0.9398], ["O", 0.6738, 0.8539, 0.6444], ["O", 0.522, 0.6217, 0.8147], ["O", 0.1834, 0.1382, 0.6985], ["O", 0.1795, 0.7002, 0.6964], ["Ta", 0.8631, 0.3021, 0.9389], ["O", 0.5443, 0.1665, 0.7506], ["O", 0.8764, 0.7904, 0.9131], ["O", 0.1466, 0.8214, 0.6439], ["O", 0.2974, 0.6926, 0.852], ["O", 0.2586, 0.2776, 0.908], ["Ta", 0.4356, 0.9997, 0.7729], ["O", 0.0025, 0.0024, 0.7722], ["Ta", 0.3637, 0.1664, 0.6844], ["O", 0.0019, 0.9326, 0.8295], ["O", 0.3724, 0.0074, 0.6956], ["O", 0.8458, 0.5317, 0.6915], ["Al", 0.6863, 0.0756, 0.8737], ["O", 0.7321, 0.4848, 0.8584], ["Al", 0.8357, 0.9066, 0.842], ["O", 0.6589, 0.648, 0.6954], ["O", 0.8197, 0.1488, 0.6449], ["O", 0.6803, 0.8233, 0.9635], ["O", 0.5817, 0.7341, 0.9071], ["O", 0.8304, 0.9891, 0.6951], ["Al", 0.354, 0.8379, 0.7061], ["O", 0.4628, 0.9868, 0.9619], ["Ta", 0.569, 0.7664, 0.7887], ["O", 0.0045, 0.0039, 0.6433], ["O", 0.0366, 0.4117, 0.859], ["O", 0.473, 0.2618, 0.8889], ["O", 0.994, 0.2336, 0.9237], ["Al", 0.6336, 0.5536, 0.8328], ["O", 0.6815, 0.5299, 0.9091], ["O", 0.1944, 0.3503, 0.6452], ["O", 0.8232, 0.4174, 0.7469], ["O", 0.1788, 0.3459, 0.9664], ["Ta", 0.6711, 0.681, 0.9352], ["Al", 0.8292, 0.6601, 0.8825], ["O", 0.5373, 0.9059, 0.8615], ["Ta", 0.0904, 0.8943, 0.7973], ["O", 0.3496, 0.7684, 0.9072], ["Al", 0.5255, 0.6792, 0.7107], ["Ta", 0.6779, 0.3482, 0.8916], ["O", 0.7279, 0.5782, 0.7991], ["O", 0.3382, 0.6567, 0.6435], ["O", 0.311, 0.6899, 0.9643], ["O", 0.176, 0.2429, 0.8517], ["Ta", 0.6782, 0.5109, 0.6733], ["O", 0.8678, 0.4391, 0.9096], ["Ta", 0.844, 0.5083, 0.7851], ["Al", 0.5769, 0.2456, 0.8272], ["O", 0.8472, 0.0681, 0.8606], ["Ta", 0.9978, 0.9916, 0.6838], ["O", 0.7038, 0.1541, 0.7009], ["Al", 0.0113, 0.8322, 0.9421], ["Al", 0.3865, 0.8739, 0.8346], ["O", 0.2678, 0.0156, 0.7761], ["Ta", 0.0282, 0.6697, 0.6723], ["O", 0.8462, 0.6929, 0.9637], ["O", 0.9988, 0.5352, 0.8101], ["O", 0.6614, 0.3597, 0.644], ["O", 0.4873, 0.3535, 0.8341], ["O", 0.0153, 0.9967, 0.9616], ["O", 0.6989, 0.1693, 0.9079], ["O", 0.9228, 0.2168, 0.7472], ["O", 0.6698, 0.2194, 0.8569], ["O", 0.1781, 0.8956, 0.9208], ["Ta", 0.8906, 0.0866, 0.7787], ["O", 0.3394, 0.1629, 0.644], ["O", 0.9931, 0.4609, 0.9641], ["O", 0.1959, 0.8254, 0.8232], ["O", 0.7119, 0.3236, 0.8002], ["O", 0.4145, 0.5316, 0.8716], ["O", 0.3644, 0.5381, 0.6986], ["O", 0.6799, 0.0388, 0.7673], ["O", 0.4987, 0.5043, 0.645], ["Ta", 0.1442, 0.1989, 0.9406], ["O", 0.5311, 0.5301, 0.9615], ["O", 0.1291, 0.7947, 0.9676], ["O", 0.996, 0.8252, 0.6925], ["O", 0.3663, 0.8554, 0.7449], ["O", 0.2955, 0.1733, 0.9625], ["O", 0.8201, 0.1484, 0.9667], ["O", 0.008, 0.5246, 0.6445], ["O", 0.5234, 0.3401, 0.6954], ["O", 0.5592, 0.711, 0.7499], ["O", 0.8301, 0.6588, 0.6443], ["Al", 0.011, 0.2409, 0.8482], ["O", 0.966, 0.2089, 0.81], ["O", 0.7467, 0.7261, 0.855], ["Ta", 0.3564, 0.3386, 0.8699], ["Ta", 0.674, 0.9997, 0.6696], ["O", 0.5261, 0.0028, 0.6453], ["O", 0.986, 0.7266, 0.7766], ["O", 0.4384, 0.8305, 0.7987], ["Al", 0.3366, 0.5097, 0.6614], ["Al", 0.4431, 0.7189, 0.8813], ["O", 0.52, 0.841, 0.6971], ["O", 0.9986, 0.673, 0.8706], ["O", 0.4643, 0.0589, 0.8176]]}, "definitions": "The barrier for holes is the channel's valence edge less the insulator's, and that for electrons is the insulator's conduction edge less the channel's. By our own rule, the glass's valence edge passes over one filled level for every 20 anions, which in oxides usually puts it 0.2 to 0.7 eV under the highest, and with nitrogen can put it further. Its conduction edge passes over up to as many empty levels that are spread over fewer than ten atoms.", "notes_on_the_results": {"known_limit": "Against 12 measured cases on GaN and SiC, ten of this method's conduction edges were within about 0.8 eV, as often high as low. MgO's was about 3 eV too low, and that of an oxide of Al and Ti 1.5 eV too high. So a change in the barrier for electrons between insulators was no better than predicting none. "}, "run_times": ["r²SCAN and HSE06 on the channel's crystal (8 atoms): 8 s on 16 vCPUs (Intel Xeon).", "melt, quench and vibrations of the glass with PET-MAD, 6 runs (105 atoms): 1,544 to 1,998 s each on 4 vCPUs (AMD EPYC, Intel Xeon).", "r²SCAN relaxation of the glass in the DFT code, 6 runs (105 atoms): 143 to 488 s each on 16 vCPUs (AMD EPYC).", "levels of the glass in the DFT code, once with HSE06 and twice with dielectric-dependent PBE0, 6 runs (105 atoms): 181 to 343 s each on 16 vCPUs (AMD EPYC).", "melt and quench of the insulator on the channel with PET-MAD, 10 runs (273 atoms): 668 to 1,260 s each on 16 vCPUs (AMD EPYC, Intel Xeon).", "r²SCAN relaxation of the stack in the DFT code, 10 runs (369 atoms): 158 to 408 s each on 16 vCPUs (AMD EPYC, Intel Xeon)."]}